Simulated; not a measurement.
{"formula": "Cu2PtGa", "space_group": "P4/mmm", "property": "electric field gradients and quadrupole couplings", "method": {"name": "r²SCAN", "program": "dft", "known_error": "These runs use's own PAW data, which differ from the ground state's."}, "notes": ["The gradients are for atoms at rest. Vzz is the tensor's principal value of largest size. A coupling is the size of eQVzz/h, for the isotope's tabulated quadrupole moment Q (Stone, IAEA, INDC(NDS)-0833, 2021).", "Spin–orbit coupling is left out, which can move the gradients at and beside Pt. In our tests it moved some heavy elements' by next to nothing, and Bi's in Bi₂Se₃ by over half.", "We haven't compared a gradient at Pt with measurement, so the known error doesn't cover it."], "caution": "Some of these results are doubtful; see the notes after them.", "values": {"sites": {"Cu": {"Vzz_1e21_V_per_m2": -4.1, "asymmetry": 0.95, "isotope": "63Cu", "quadrupole_coupling_size_MHz": 21.8, "highest_NQR_line_MHz": 12.4}, "Pt": {"Vzz_1e21_V_per_m2": -12.4, "asymmetry": 0.0, "Vzz_axis": "along c"}, "Ga": {"Vzz_1e21_V_per_m2": 4.19, "asymmetry": 0.0, "isotope": "69Ga", "quadrupole_coupling_size_MHz": 17.3, "highest_NQR_line_MHz": 8.65}}}, "structure": {"cell": {"a": 3.701, "c": 3.836}, "sites": [["Cu", "2e", 0, 0.5, 0.5], ["Pt", "1a", 0, 0, 0], ["Ga", "1c", 0.5, 0.5, 0]], "relaxed_in": "r²SCAN", "starting_structure": "a calculated one from the Alexandria database"}, "ground_state": {"method": "r²SCAN", "program": "dft", "energy_above_hull_meV_per_atom": 19, "magnetic_order": "none"}, "notes_on_the_results": {"notes": ["By Löwdin's projections in the DFT code, Pt's d orbitals hold 9.12 electrons, and dxy + dx²−y² − (dxz + dyz)/2 − dz² is −0.08, with z along the axis of Vzz. These counts move charge from anions to cations, so they compare only between sites with like neighbours, and to about 0.03 electron. A positive imbalance makes Vzz more positive, but uneven p orbitals, which aren't counted, often outweigh it.", "The gradient at Pt is what is left of large parts that cancel.", "At Cu and Ga, a coarser mesh of k-points may change the gradient by up to a quarter, or by 0.04 × 10²¹ V/m² where it is small.", "Where the asymmetry is near 1, Vzz's sign and axis say little."]}, "run_times": {"this_property": ["r²SCAN single point with electric field gradients (4 atoms, 18,900 k-points): 50 s on 4 vCPUs (Intel Xeon).", "r²SCAN single point with electric field gradients on a coarser k-mesh as a check (4 atoms, 7,260 k-points): 49 s on 4 vCPUs (Intel Xeon).", "r²SCAN single point (4 atoms, 3,888 k-points): 24 s on 4 vCPUs (AMD EPYC).", "Together these used 8.2 vCPU-minutes."]}}